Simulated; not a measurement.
{"formula": "GdCu4In", "space_group": "F-43m", "property": "surface energy and work function", "of": {"face": "(1 0 0)", "terminations": ["Gd, with 2 Cu at 0.90 Å beneath it as cut", "2 Cu, with In at 0.91 Å beneath it as cut"]}, "method": {"name": "r²SCAN on a slab", "program": "dft", "known_error": "In our r²SCAN tests on four faces of Fe and Ni, work functions were 0.25 to 1.0 eV too low, and Fe's mean surface energy matched measurement; other magnets' are untested."}, "notes": ["The slab was started in the crystal's magnetic order, and no other was tried at the face.", "The surface stress is rough: in our test on one face of a metal, it went from 0.8 to 1.9 N/m with the mesh and the thickness.", "The moments are sizes, for each element's outermost atoms, however deep those lie. Each is within a sphere whose radius is about 0.4 of its atom's shortest bond, so a change in that bond at the face changes the value by that alone.", "The cut breaks 23.1 Gd–Cu (2.99 Å), 15.4 Cu–Cu (2.54 Å), 15.4 Cu–In (2.99 Å) and 7.7 Gd–In (3.12 Å) bonds per nm², for the two new faces together.", "The slab's two sides differ, so its energy and stress are their means, and any pair of numbers is in the order of the terminations.", "The slab is bare and stoichiometric. A learned potential (PET-OMat, with Tb for Gd) chose its cut and starting positions, from which r²SCAN relaxed it, with its middle held. A reconstruction may have been missed, and no other thickness was tried.", "The remaining notes are on the crystal's structure and ground state.", "r²SCAN can choose the wrong magnetic order in a metal."], "structure": {"cell": {"a": 7.206}, "sites": [["Gd", "4a", 0, 0, 0], ["Cu", "16e", 0.6244, 0.6244, 0.6244], ["In", "4c", 0.25, 0.25, 0.25]], "relaxed_in": "r²SCAN", "starting_structure": "a calculated one from the Materials Project", "slab": {"atoms": 48, "thickness_A": 14.4, "surface_cell": {"a": 7.21, "b": 7.21, "gamma": 90.0}}}, "values": {"mean_surface_energy_J_per_m2": 1.57, "work_function_eV": [2.8, 4.15], "mean_tensile_surface_stress_averaged_over_directions_N_per_m": 2.5, "outer_atoms_move_out_from_slab_middle_A": [{"Gd": -0.01}, {"Cu": -0.18}], "moment_within_spheres_of_topmost_atoms_μB": [{"Gd": 7.13}, {"Gd": 7.02}], "their_moment_within_spheres_in_the_crystal_μB": [{"Gd": 7.07}, {"Gd": 7.07}]}, "ground_state": {"method": "r²SCAN", "program": "dft", "energy_above_hull_meV_per_atom": 0, "magnetic_order": "antiferromagnetic"}, "notes_on_the_results": {"notes": ["Another cut of this face gives 1.52 J/m²."]}, "run_times": {"this_property": ["The learned potential PET-OMat, first guess at the structure, which DFT may not use (24 atoms): 10 s on 4 vCPUs (AMD EPYC).", "The learned potential PET-OMat, screening and relaxations of candidate slabs, 3 runs (at most 96 atoms): from 61 s (1 face) to 2.0 min (5 faces) on 16 vCPUs, summing to 4.7 min.", "r²SCAN relaxation in a fixed cell, 5 runs (spin-polarised, cell with vacuum): from 2.5 min (48 atoms, 25 k-points, 5 steps) to 6.7 min (72 atoms, 25 k-points, 5 steps) on 16 vCPUs, summing to 20 min.", "r²SCAN relaxation in a fixed cell (72 atoms, 20 k-points, spin-polarised, cell with vacuum, 5 steps): 12 s on one H100 GPU.", "r²SCAN single point, 5 runs (spin-polarised, cell with vacuum): from 4.8 min (48 atoms, 64 k-points) to 15 min (72 atoms, 49 k-points) on 16 vCPUs, summing to 40 min.", "r²SCAN single point, 4 runs (spin-polarised): from 10 s (24 atoms, 576 k-points) to 17 s (72 atoms, 42 k-points, cell with vacuum) on one H100 GPU, summing to 53 s.", "Together these used 17 vCPU-hours and 65 s of an H100.", "These runs were for 6 cuts of its faces together."]}}